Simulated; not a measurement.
{"formula": "K2NbH6", "space_group": "P-62m", "property": "magnetic ground state among collinear orders", "method": {"name": "r²SCAN", "program": "dft", "known_error": "On insulators without a U in our tests, it told rightly whether a magnet has a net moment or is an antiferromagnet in 124 of 135, missed measured ordered moments by 0.4 μB on average, and gave an order to 9 of 22 that really have none. Its competing phases and elements may have used any of our builds. Put on one zero, their energies agreed within 0.13 meV per atom in nine of ten, but about one magnetic run in fifty ended in another state."}, "notes": ["The moments are spins alone, and a site's is that within a sphere whose radius is about 0.4 of its atom's shortest bond."], "caution": "Some of these results are doubtful; see the notes after them.", "values": {"magnetic_order": "antiferromagnetic", "kind_of_order_is_decided_in_this_method": true, "net_moment_μB_per_formula_unit": 0.0, "site_moments_μB": {"Nb": [0.33, -0.33]}, "list_of_orders_from_another_structure_or_filling": [{"order": "parallel spins", "energy_meV_per_magnetic_atom": 0}, {"order": "the ground state's order (spins opposed in half of the Nb–Nb pairs at 3.19 Å and none at 6.25 Å)", "energy_meV_per_magnetic_atom": 11.9}, {"order": "spins opposed in none of the Nb–Nb pairs at 3.19 Å and 2/3 at 6.25 Å", "energy_meV_per_magnetic_atom": 18.0}, {"order": "no moments", "energy_meV_per_magnetic_atom": 97}]}, "structure": {"cell": {"a": 6.254, "c": 3.211}, "sites": [["K", "2c", "1/3", "2/3", 0], ["Nb", "1b", 0, 0, 0.5], ["H", "3f", 0.1894, 0, 0], ["H", "3g", 0.7025, 0, 0.5]], "relaxed_in": "r²SCAN", "starting_structure": "a calculated one, made by putting other elements into a structure from the Materials Project or the Crystallography Open Database and relaxing it with the learned potential PET-OMat"}, "ground_state": {"method": "r²SCAN", "program": "dft", "energy_above_hull_meV_per_atom": 55}, "notes_on_the_results": {"notes": ["By their coarse meshes of k-points, the list's energies can be several meV off.", "The runs in the list of orders had another structure, spin state or filling of the orbitals than the ground state, so their energies don't measure the coupling of its spins.", "Spins are opposed in half of the Nb–Nb pairs at 3.21 Å. The spins form (001) layers 3.2 Å apart, two up and two down.", "This is the lowest state found from six collinear starts. The list's distances and energies, per Nb, are from rougher runs with fewer k-points, on the structure to which parallel spins first relaxed. With the two compared states relaxed and with the full k-points, this state lies 22 meV per Nb below parallel spins.", "Parallel spins gain 47 meV per Nb by a distortion that changes the crystal's symmetry, to which an opposed order led, and the comparison allows for that.", "In its magnetic order, a distortion shifts atoms by up to 0.07 Å, which is averaged out in the structure that is given. Before that averaging, Nb has 9 H (3 at 1.86, 3 at 1.96 and 3 at 2.03 Å).", "Without a U, the gap in r²SCAN of a compound with moments on an open d shell can be several times too narrow."]}}